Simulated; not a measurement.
{"material": "amorphous SiO₂/largely crystalline HfO₂ with an oxide layer of 75% Sr and 25% Ge", "family": "dipole layers between amorphous silica and largely crystalline hafnia", "design": {"dopant": "Ge", "codopant": "Sr", "share": 75}, "added_cations_1e14_per_cm2": {"Ge": 1.81, "Sr": 5.44}, "method": "Learned potentials made this structure. NEP89 quenched the two films, and PET-MAD relaxed them, and then, with every mass set to 25 u, melted the middle of the stack at 5000 K, held it at 3200 K for 4.5 ps, cooled it to 1400 K in 9 ps and then to 100 K, and relaxed it. r²SCAN at 500 eV (PAW, Γ point, dipole correction) then relaxed it for up to 12 steps, towards 0.12 eV/Å. Atoms tagged 0 stayed where the potentials put them, and those tagged 2 moved as one body. The undoped stacks' and crystalline oxides' values were calculated beforehand in the DFT code, with the same PAW files. A threshold shift is the vacuum step of a blank, which is the same stack with a layer of HfO₂, less this stack's.", "check_against_measurements": "This method missed its check: for six elements, differences between mean shifts were 0.32 V off, where 0.25 was allowed and predicting no change gives 0.44. That supports a large change's direction, and not its size. The other quantities are unchecked. No measured shift was compared for Ge. Measured with Sr alone, in other stacks: the most negative of five caps of unknown dose (Kirsch et al., Applied Physics Letters, 2008), whose shifts were 0.25 to 0.6 V in size (Sivasubramani et al., VLSI Symposium 2007).", "limits": "There is no silicon channel, gate metal or fixed charge, and the layer was put at the interface by hand. The potentials have no explicit long-range electrostatics. PET-MAD's energies favour large dipoles more than r²SCAN's do, so it probably exaggerates differences between layers. The slab's free faces can set its gap. The melt's height is fixed by an assumed volume for each oxide, which the added thickness mostly repeats.", "note": "This is one small glass. Its step scatters from glass to glass by 0.6 to 1.2 V, depending on the layer, so only the mean of many is a prediction. A state's shares are as the DFT code divides it among the atoms, and another division would give other shares.", "zero_of_the_shifts": "The blank only adds HfO₂ to HfO₂, which should shift nothing, yet its vacuum step lies 0.26 ± 0.05 V from that of the stack with no layer, for an unknown cause. So the zero of these shifts is unsure by about that much, and those from the blank were mostly more negative than the measured ones.", "threshold_shift_of_all_cells_V": {"mean": -0.923, "standard_error": 0.083, "cells": 128, "mean_from_the_stack_with_no_layer": -0.659}, "r2SCAN": {"vacuum_step_hafnia_less_silica_eV": -0.835, "slab_gap_eV": 3.823, "highest_filled_state_shares": {"O": 0.94, "Si": 0.04, "Hf": 0.0, "Sr": 0.01, "Ge": 0.0}, "lowest_empty_state_shares": {"O": 0.39, "Si": 0.0, "Hf": 0.6, "Sr": 0.0, "Ge": 0.0}, "threshold_shift_V": -0.773, "largest_force_left_eV_per_angstrom": 0.054, "dopants": {"Ge": {"effective_coordination_number": 3.95, "oxygen_bond_angstrom": 1.748, "share_of_its_oxygens_on_Si": 0.5, "share_of_its_oxygens_on_Hf": 0.38}, "Sr": {"effective_coordination_number": 6.0, "oxygen_bond_angstrom": 2.602, "share_of_its_oxygens_on_Si": 0.62, "share_of_its_oxygens_on_Hf": 0.41}}, "Si_O_Si_bridges": 41, "oxygens_on_one_Si": 14, "O_O_bonds": 0}, "structure_from_the_learned_potentials": {"cell_angstrom": [10.5, 10.5, 29.0], "elements": "O O O Si O Si O Si O O O Si Si O Si O Si O O Si O O O Si Si O O O Si Si O Si O Si O Si O Si O Si O O Si O Si O O O O Si O O O O O O O O O O Si O Si O Si O O O O O Si O Hf Hf O Hf O O O O O O Hf O Hf Hf O Hf O Hf O O O O O Hf Hf Hf O O Hf O Hf O O O O Hf Hf O O O Hf O O O Hf O O Hf O O O Hf O O O O O O Hf O Hf O O O Hf O O Hf O O Hf O Sr O Sr O Sr Sr O O O Ge Sr O Ge O O O Sr O", "tags": "111010011010001111101001000000111001010101100100101101010011110010001110222112122122121111221112111212121121212122121122212221212111212212121221111111111111111111", "positions_angstrom": [[2.289, 5.844, 9.908], [4.412, 0.804, 9.924], [1.965, 9.702, 10.347], [3.048, 6.274, 8.561], [5.549, 5.816, 10.038], [3.704, 4.766, 6.096], [3.866, 1.414, 7.606], [1.927, 8.896, 11.821], [7.3, 9.744, 14.57], [5.513, 8.206, 5.481], [6.231, 5.025, 12.523], [8.765, 9.824, 6.414], [5.03, 0.634, 8.423], [2.208, 0.648, 5.657], [2.972, 9.213, 14.675], [5.846, 8.472, 12.39], [5.642, 7.147, 9.124], [7.825, 9.877, 11.385], [8.552, 1.462, 9.938], [8.962, 6.721, 6.605], [3.782, 5.184, 11.93], [8.94, 5.704, 7.885], [10.147, 10.12, 5.57], [2.459, 6.06, 11.522], [7.987, 1.631, 8.4], [7.657, 6.452, 5.634], [0.04, 3.918, 9.042], [5.44, 9.821, 7.532], [5.764, 9.775, 5.925], [8.961, 4.293, 8.681], [2.918, 7.608, 11.676], [7.138, 8.399, 11.405], [0.732, 1.368, 9.275], [3.611, 1.467, 6.006], [2.461, 5.691, 5.493], [6.077, 5.383, 14.149], [8.666, 0.412, 7.604], [10.236, 2.043, 12.785], [1.766, 6.825, 7.74], [0.906, 10.274, 9.243], [6.324, 6.992, 7.679], [8.364, 4.693, 10.099], [3.873, 2.169, 10.752], [6.371, 1.542, 8.473], [6.106, 6.777, 6.073], [10.005, 0.551, 12.094], [8.414, 3.063, 7.751], [5.112, 5.533, 5.67], [2.502, 9.64, 13.175], [1.471, 6.856, 6.131], [6.53, 8.228, 9.901], [9.94, 9.69, 9.775], [4.819, 0.511, 5.329], [1.154, 5.546, 12.244], [8.879, 8.308, 7.01], [5.104, 3.307, 10.65], [3.632, 4.993, 7.716], [3.628, 3.132, 5.684], [0.437, 8.388, 12.035], [0.309, 2.911, 11.486], [9.072, 0.178, 10.79], [8.259, 7.345, 11.844], [1.202, 9.896, 6.076], [1.726, 8.403, 5.596], [5.218, 4.794, 11.241], [1.096, 9.805, 7.68], [4.09, 7.516, 8.76], [7.354, 10.024, 5.597], [8.833, 2.577, 13.311], [2.556, 2.949, 10.019], [0.931, 2.844, 9.954], [10.402, 6.494, 5.863], [3.905, 9.365, 23.237], [9.162, 9.36, 23.249], [5.052, 0.612, 23.671], [2.452, 9.306, 19.439], [9.978, 0.873, 16.107], [0.125, 2.36, 21.852], [3.73, 0.065, 18.455], [5.377, 5.864, 21.852], [5.048, 4.115, 23.666], [5.096, 5.594, 18.947], [3.901, 5.862, 23.236], [7.908, 2.361, 21.666], [0.5, 2.63, 16.037], [1.243, 0.612, 22.134], [6.64, 3.766, 20.0], [10.122, 0.149, 17.975], [5.162, 1.677, 16.913], [10.357, 6.125, 19.455], [0.128, 9.362, 21.854], [7.903, 5.864, 21.665], [1.523, 0.653, 20.034], [7.329, 6.093, 17.491], [9.01, 4.622, 19.539], [1.238, 7.611, 22.13], [8.652, 5.477, 16.136], [5.685, 2.099, 18.939], [6.548, 7.706, 20.034], [2.612, 0.617, 23.609], [2.009, 2.495, 19.342], [10.305, 7.607, 23.664], [7.077, 5.808, 19.437], [5.047, 7.613, 23.667], [6.556, 6.942, 14.595], [8.487, 9.537, 17.738], [7.866, 0.613, 23.627], [1.239, 6.295, 16.09], [3.902, 2.362, 23.238], [6.423, 0.514, 19.957], [2.65, 5.859, 21.647], [9.129, 0.506, 19.765], [1.239, 4.11, 22.131], [2.656, 9.373, 21.649], [9.338, 3.645, 16.207], [5.383, 9.365, 21.857], [8.711, 2.585, 19.582], [10.489, 2.318, 18.427], [2.608, 4.114, 23.605], [9.16, 2.358, 23.248], [0.123, 5.859, 21.848], [1.462, 4.438, 15.538], [7.862, 7.613, 23.622], [6.493, 4.113, 22.148], [10.304, 4.109, 23.666], [3.9, 2.942, 19.195], [2.655, 2.36, 21.648], [1.415, 4.366, 19.946], [2.608, 7.614, 23.599], [2.213, 2.069, 17.216], [7.832, 9.294, 19.564], [3.83, 7.897, 19.256], [9.157, 5.858, 23.248], [7.535, 2.299, 18.062], [7.862, 4.112, 23.622], [7.912, 9.37, 21.666], [3.265, 6.057, 19.503], [10.309, 0.61, 23.669], [4.522, 8.676, 14.882], [6.497, 0.614, 22.151], [4.668, 5.086, 14.805], [5.382, 2.363, 21.858], [6.492, 7.614, 22.149], [1.404, 7.404, 20.035], [10.065, 7.023, 10.204], [2.564, 6.078, 17.63], [8.865, 4.827, 12.422], [9.019, 7.498, 19.632], [4.888, 6.715, 16.756], [7.614, 1.838, 15.476], [7.351, 4.593, 14.787], [2.048, 8.0, 15.246], [0.796, 2.151, 14.03], [6.11, 8.619, 14.106], [9.603, 8.852, 13.942], [1.078, 9.338, 18.024], [3.576, 0.928, 16.952], [3.537, 1.906, 12.257], [9.868, 6.581, 15.021], [2.941, 0.094, 15.553], [2.801, 3.66, 13.614], [10.305, 6.02, 17.481]]}, "structure_after_r2SCAN": {"cell_angstrom": [10.5, 10.5, 29.0], "elements": "O O O Si O Si O Si O O O Si Si O Si O Si O O Si O O O Si Si O O O Si Si O Si O Si O Si O Si O Si O O Si O Si O O O O Si O O O O O O O O O O Si O Si O Si O O O O O Si O Hf Hf O Hf O O O O O O Hf O Hf Hf O Hf O Hf O O O O O Hf Hf Hf O O Hf O Hf O O O O Hf Hf O O O Hf O O O Hf O O Hf O O O Hf O O O O O O Hf O Hf O O O Hf O O Hf O O Hf O Sr O Sr O Sr Sr O O O Ge Sr O Ge O O O Sr O", "tags": "111010011010001111101001000000111001010101100100101101010011110010001110222112122122121111221112111212121121212122121122212221212111212212121221111111111111111111", "positions_angstrom": [[2.238, 5.788, 9.856], [4.396, 0.728, 9.913], [1.899, 9.639, 10.291], [3.048, 6.274, 8.561], [5.494, 5.733, 9.932], [3.704, 4.766, 6.096], [3.866, 1.414, 7.606], [1.842, 8.787, 11.722], [7.114, 9.601, 14.467], [5.513, 8.206, 5.481], [6.129, 4.997, 12.388], [8.765, 9.824, 6.414], [5.03, 0.634, 8.423], [2.208, 0.648, 5.657], [2.758, 9.008, 14.526], [5.707, 8.385, 12.293], [5.624, 7.109, 9.106], [7.711, 9.863, 11.339], [8.516, 1.449, 9.939], [8.962, 6.721, 6.605], [3.696, 5.05, 11.813], [8.94, 5.704, 7.885], [10.147, 10.12, 5.57], [2.39, 5.966, 11.471], [7.987, 1.631, 8.4], [7.657, 6.452, 5.634], [0.04, 3.918, 9.042], [5.44, 9.821, 7.532], [5.764, 9.775, 5.925], [8.961, 4.293, 8.681], [2.855, 7.512, 11.62], [7.054, 8.371, 11.389], [0.672, 1.341, 9.246], [3.611, 1.467, 6.006], [2.461, 5.691, 5.493], [5.836, 5.261, 14.0], [8.666, 0.412, 7.604], [10.141, 1.935, 12.708], [1.766, 6.825, 7.74], [0.837, 10.247, 9.222], [6.324, 6.992, 7.679], [8.367, 4.717, 10.093], [3.868, 2.091, 10.736], [6.371, 1.542, 8.473], [6.106, 6.777, 6.073], [9.93, 0.448, 12.029], [8.414, 3.063, 7.751], [5.112, 5.533, 5.67], [2.396, 9.557, 13.046], [1.471, 6.856, 6.131], [6.537, 8.167, 9.867], [9.86, 9.655, 9.716], [4.819, 0.511, 5.329], [1.102, 5.442, 12.212], [8.879, 8.308, 7.01], [5.08, 3.224, 10.537], [3.632, 4.993, 7.716], [3.628, 3.132, 5.684], [0.357, 8.271, 11.929], [0.278, 2.828, 11.462], [8.984, 0.119, 10.74], [8.185, 7.351, 11.87], [1.202, 9.896, 6.076], [1.726, 8.403, 5.596], [5.136, 4.712, 11.124], [1.096, 9.805, 7.68], [4.09, 7.516, 8.76], [7.354, 10.024, 5.597], [8.751, 2.508, 13.22], [2.525, 2.859, 10.036], [0.902, 2.803, 9.938], [10.402, 6.494, 5.863], [3.366, 9.118, 22.938], [8.623, 9.113, 22.95], [4.513, 0.365, 23.372], [1.975, 9.06, 19.151], [9.577, 0.684, 15.87], [-0.413, 2.113, 21.554], [3.278, -0.098, 18.286], [4.838, 5.617, 21.553], [4.509, 3.868, 23.367], [4.641, 5.361, 18.68], [3.362, 5.614, 22.937], [7.369, 2.113, 21.367], [0.1, 2.46, 15.863], [0.704, 0.365, 21.836], [6.154, 3.53, 19.716], [9.688, -0.085, 17.728], [4.707, 1.515, 16.674], [9.872, 5.892, 19.186], [-0.41, 9.115, 21.555], [7.364, 5.617, 21.366], [0.972, 0.382, 19.729], [6.895, 5.903, 17.25], [8.534, 4.383, 19.234], [0.699, 7.364, 21.832], [8.29, 5.336, 15.953], [5.205, 1.893, 18.692], [6.041, 7.483, 19.738], [2.073, 0.37, 23.311], [1.537, 2.25, 19.12], [9.766, 7.359, 23.365], [6.619, 5.584, 19.173], [4.509, 7.365, 23.369], [6.346, 6.788, 14.493], [8.089, 9.265, 17.47], [7.327, 0.365, 23.329], [0.875, 6.099, 15.813], [3.364, 2.114, 22.94], [5.927, 0.28, 19.675], [2.112, 5.612, 21.348], [8.64, 0.257, 19.491], [0.7, 3.863, 21.833], [2.118, 9.126, 21.35], [8.958, 3.505, 16.075], [4.844, 9.118, 21.558], [8.237, 2.343, 19.306], [10.035, 2.09, 18.186], [2.069, 3.866, 23.306], [8.621, 2.111, 22.95], [-0.416, 5.612, 21.55], [1.07, 4.245, 15.311], [7.324, 7.366, 23.323], [5.954, 3.866, 21.849], [9.766, 3.862, 23.368], [3.42, 2.748, 18.96], [2.116, 2.113, 21.349], [0.915, 4.126, 19.66], [2.07, 7.367, 23.301], [1.776, 1.868, 17.008], [7.347, 9.059, 19.273], [3.338, 7.645, 18.947], [8.618, 5.611, 22.949], [7.072, 2.044, 17.796], [7.323, 3.864, 23.323], [7.373, 9.123, 21.367], [2.808, 5.787, 19.221], [9.77, 0.362, 23.37], [4.324, 8.553, 14.78], [5.958, 0.366, 21.852], [4.391, 5.0, 14.587], [4.843, 2.115, 21.559], [5.954, 7.366, 21.85], [0.903, 7.182, 19.744], [9.943, 6.96, 10.148], [2.159, 5.814, 17.352], [8.787, 4.816, 12.476], [8.508, 7.234, 19.38], [4.482, 6.569, 16.554], [7.254, 1.674, 15.237], [7.03, 4.372, 14.637], [1.851, 7.738, 14.986], [0.684, 1.922, 13.946], [5.924, 8.478, 14.022], [9.448, 8.762, 13.829], [0.651, 9.096, 17.688], [3.147, 0.748, 16.768], [3.611, 1.837, 12.256], [9.526, 6.356, 14.731], [2.541, -0.183, 15.45], [2.597, 3.529, 13.512], [9.923, 5.909, 17.216]]}, "run_times": ["melt and quench of 2 cells with the learned potential PET-MAD, 64 runs (162 atoms): 2,434 to 6,188 s each on 4 vCPUs (AMD EPYC, Intel Xeon).", "r²SCAN relaxation, 128 runs (162 atoms): 106 to 1,242 s each on 16 vCPUs (AMD EPYC, Intel Xeon).", "HSE06 single point, 4 runs (162 atoms): 413 to 866 s each on 16 vCPUs (AMD EPYC, Intel Xeon)."]}